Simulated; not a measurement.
{"property": "formation energy and charge levels of a defect in a 2D semiconductor or insulator", "host": "monolayer SnSe (puckered)", "formula": "SnSe", "defect": "B on a site of Se", "symbol": "B_Se", "series": ["Atoms on a site of Se, in monolayer SnSe, with what is put in changing", "Monolayers with B on the site of an anion, with the host changing"], "method": "Plane-wave PAW DFT in our DFT code, on a free-standing monolayer that repeats only in its plane, with no symmetry and no vibrations. r²SCAN+rVV10 made 111 rough relaxations in a cell of 48 sites at one k-point, from different sites, remade bonds, random moves and net spins, and from the lowest neutral shapes among 120 relaxations in a learned potential. The search had no starts from the learned potential PET-MAD. In 3,051 other cases its starts gave a neutral form over 0.1 eV (4% of a typical gap) below the other first starts' in 1.0%, and such a form of another defect in 2.4%. That test covered only neutral states. r²SCAN+rVV10 relaxed the lowest few at each charge in the main cell of 100 sites at Γ, and HSE06, which has no dispersion here, relaxed the lowest few of those, and each charge's shape at the next. r²SCAN+rVV10 also tried HSE06's lowest. rev-vdW-DF2 relaxed only r²SCAN+rVV10's lowest, or failing that HSE06's. Each of these three functionals has its own lattice, which is held. Forces were brought under 0.025 eV/Å. The charges from −2 to +2 were tried. The screened hybrid is a single point on HSE06's structure. It is r²SCAN with a share of exact exchange that follows the sheet's calculated screening, from 7% at short range to 100% at long range. Spin–orbit coupling is only in the values that name it, which are single points with any moment along the normal. Each listed charge's lowest state in the main cell was tested by our DFT code's search for lower electronic states. A charged cell is corrected to a lone defect by our own form of the dielectric-slab correction (after Komsa and others, Phys. Rev. X 4, 031044), with r²SCAN+rVV10's static polarisabilities and the far atoms' potentials.", "lab_check_and_known_error": "This kind missed its lab check for levels, sites and ionisation energies, and passed it for the type of doping. The levels were measured by tunnelling in Mo and W dichalcogenides on substrates, while these sheets are free, and are themselves uncertain by 0.1 to 0.35 eV. With spin–orbit shifts added, HSE06's one-electron levels missed 21 measured depths by 0.30 eV on average (14% of the gap, against a mark of 10%), mostly by being shallower, and ordered 87% of clearly different pairs rightly. Its charge transition levels missed 12 by 0.29 eV (15%), the screened hybrid's by 0.27 (14%), and both ordered only 55% rightly. HSE06 had the measured type of doping in 24 of 26 cases, and the site, shape or spin in 10 of 14, some of them measured on thicker crystals, and two hosts' ionisation energies missed by 3% on average. Before doubtful measurements were set aside those were 25 of 29, 10 of 15 and, for three hosts, 6%. No formation energy was checked against a measurement. In r²SCAN+rVV10, and mostly in Mo and W dichalcogenides, a cell about twice as large moved formation energies and levels by 0.02 eV on average (under 1% of the mean energy or gap), though a shallow carrier's can move by 0.2. In that functional VASP repeated 49 formation energies to 0.02 eV on average (0.7% of their mean size), and 99 levels to under 0.01 eV (0.3% of the gap). In 59 cases from across this kind, a search with three times the starts found an HSE06 state that was over 0.1 eV lower (4% of a typical gap) at 10 of 195 charges, by up to 0.85 eV, though at none in a Mo or W dichalcogenide.", "definitions": "A defect counts as named while its guests stay near their sites and no other atom leaves its own by most of a bond. Other defects of the same atoms, such as swaps, weren't searched in full. Charge transition levels are thermodynamic, between the lowest shapes and spins found at each charge, and include the weakly screened energy of charging a sheet in vacuum. Of the band gaps, only the screened hybrid's and G₀W₀'s have that energy too, so a level just beyond another method's edge (a negative depth) can be inside a free sheet's gap. The screened hybrid's depths can be a few tenths of an eV too large, as its gap is mostly wider than G₀W₀'s and lacks spin–orbit coupling. A substrate or a dielectric would narrow the gap, and make donors and acceptors shallower. A carrier spreads over the cell if its mean weight on the outer half of the atoms is over 60% of that on all. A charge that is only such a carrier isn't counted, and a method that doesn't hold a charge has no value for its levels. A defect that is positive at mid-gap acts as a donor, and one that is negative as an acceptor, while a neutral one may still be a deep trap. There two charges are given where a level lies within 0.1 eV, and a neutral defect's spread carrier counts as given up. The screening length is 2π times the in-plane polarisability. One-electron levels are Kohn–Sham eigenvalues above that method's valence band, aligned by the far atoms with no charge correction. They're among the ten bands on either side of the last filled one, less those that spread over the cell. Without spin or spin–orbit coupling each holds two electrons. HSE06's solid reservoirs have r²SCAN+rVV10's cells, which are scaled to its own minimum unless they hold layers, chains or molecules. In a limit that is rich in one of the host's elements, the monolayer sets the other's, and no further compound is considered. A method in which the monolayer is unstable against its elements has no such limits. Heights count from the bent sheet, and nearest atoms are in Å from the defect's middle, with z along the normal. Moments are Hirshfeld's. A small v is a vacancy.", "notes": ["In HSE06 and r²SCAN+rVV10 neutral B_Se is metastable, since the same atoms are lower as another defect, which is described at the end. No barrier between them was calculated, and no other neutral value is of that form.", "B_Se(+2) fits the model of its charge poorly, so its correction is less sure.", "B_Se(0) ended with another shape in rev-vdW-DF2 than it started with.", "B_Se(-1) is counted, in r²SCAN+rVV10 and the runs that start from it, with another shape. There: One B lies 0.33 Å inwards and 0.19 Å sideways from a site of Se, with 4 Sn at 2.27, 2.38 (×2) and 2.42 Å. Around a taken site of Se, Sn–Sn has closed from 4.17 to 3.62 Å. Of the host's atoms, these have drawn apart: Se–Sn from 2.81 to 3.83 Å.", "B_Se(-2) fits the model of its charge poorly, so its correction is less sure.", "The charge -3 wasn't tried, and may be stable too."], "host_values": {"lattice_constants_Å": {"HSE06": [4.196, 4.51], "r²SCAN+rVV10": [4.168, 4.492], "rev-vdW-DF2": [4.267, 4.393]}, "bonds_in_HSE06_Å": {"Sn–Se": [2.69, 2.82]}, "band_gap_eV": {"HSE06": 1.6, "screened hybrid": 2.19, "r²SCAN+rVV10": 1.39, "rev-vdW-DF2": 1.01, "r²SCAN+rVV10 with spin–orbit coupling": 1.3, "G₀W₀ from r²SCAN, on HSE06's structure": 2.22}, "valence_band_from_the_vacuum_eV": {"HSE06": -4.77, "screened hybrid": -5.08, "r²SCAN+rVV10": -4.65, "rev-vdW-DF2": -4.53, "r²SCAN+rVV10 with spin–orbit coupling": -4.64}, "static_screening_length_in_r²SCAN+rVV10_Å": 116.7, "carriers_trapped_by_the_perfect_sheet": {"about": "In the same cells and methods, the sheet with no defect was searched for a pair of holes or of electrons that traps itself, from joined atoms and broken bonds, and in HSE06 for a single carrier, from a few distortions. A positive depth means that they are lower trapped than in the band, and a negative one that the state is metastable. No barrier to trapping was calculated, and none of this was checked against a measurement.", "states": [{"carriers": "two electrons", "structure_in_HSE06": "Of the host's atoms, these have drawn together: Se–Sn from 3.37 to 2.87 Å, Se–Sn from 3.37 to 2.95 Å and Sn–Sn from 4.20 to 3.13 Å. Of the host's atoms, these have drawn apart: Se–Sn from 2.82 to 3.43 Å (×2). The sheet bends by 0.4 Å across the cell.", "transition": "(0/-2)", "below_the_conduction_band_eV": {"HSE06": -0.22, "screened hybrid": 0.1, "r²SCAN+rVV10": -0.31}}]}, "formation_energy_eV_per_formula_unit": {"HSE06": -0.79, "r²SCAN+rVV10": -0.65, "rev-vdW-DF2": -0.69}}, "formation_energy_when_neutral_eV": {"caution": "Some of these results are doubtful; see the notes after them.", "from α-B and solid Se (P3_121)": {"HSE06": 4.25, "r²SCAN+rVV10": 4.14, "rev-vdW-DF2": 4.06}, "on the two limits": "They are lower bounds, since a guest's own compounds with the host's elements may form first, which can raise them by several eV.", "Sn-rich, with B from α-B": {"HSE06": 3.46, "r²SCAN+rVV10": 3.49, "rev-vdW-DF2": 3.37}, "Se-rich, with B from α-B": {"HSE06": 4.25, "r²SCAN+rVV10": 4.14, "rev-vdW-DF2": 4.06}, "notes_on_the_results": {"caution": ["At the charge 0 the same atoms were 0.3 eV lower as another defect, in HSE06, which isn't counted."]}}, "charge_with_the_Fermi_level_at_mid_gap": {"HSE06": "0 or -1", "screened hybrid": "0 or -1", "r²SCAN+rVV10": "0 or -1", "rev-vdW-DF2": "0 or -1"}, "charges_stable_within_the_gap": {"HSE06": [1, 0, -1, -2], "screened hybrid": [2, 1, 0, -1, -2]}, "charge_transition_levels": [{"transition": "(+2/+1)", "caution": "Some of these results are doubtful; see the notes after them.", "from_the_vacuum_eV": {"HSE06": -4.83, "screened hybrid": -4.86, "r²SCAN+rVV10": -4.89, "rev-vdW-DF2": -4.87, "r²SCAN+rVV10 with spin–orbit coupling": -4.9}, "above_the_valence_band_eV": {"HSE06": -0.06, "screened hybrid": 0.22, "r²SCAN+rVV10": -0.23, "rev-vdW-DF2": -0.34, "r²SCAN+rVV10 with spin–orbit coupling": -0.25}, "below_the_conduction_band_eV": {"HSE06": 1.66, "screened hybrid": 1.97, "r²SCAN+rVV10": 1.62, "rev-vdW-DF2": 1.35, "r²SCAN+rVV10 with spin–orbit coupling": 1.55}, "notes_on_the_results": {"caution": ["At the charge +1 the same atoms were 0.2 eV lower as another defect, in r²SCAN+rVV10's rough search, which isn't counted."]}}, {"transition": "(+1/0)", "caution": "Some of these results are doubtful; see the notes after them.", "from_the_vacuum_eV": {"HSE06": -4.14, "screened hybrid": -4.24, "r²SCAN+rVV10": -4.29, "rev-vdW-DF2": -4.14, "r²SCAN+rVV10 with spin–orbit coupling": -4.31}, "above_the_valence_band_eV": {"HSE06": 0.63, "screened hybrid": 0.84, "r²SCAN+rVV10": 0.36, "rev-vdW-DF2": 0.39, "r²SCAN+rVV10 with spin–orbit coupling": 0.33}, "below_the_conduction_band_eV": {"HSE06": 0.97, "screened hybrid": 1.35, "r²SCAN+rVV10": 1.03, "rev-vdW-DF2": 0.62, "r²SCAN+rVV10 with spin–orbit coupling": 0.97}, "notes_on_the_results": {"caution": ["At the charge +1 the same atoms were 0.2 eV lower as another defect, in r²SCAN+rVV10's rough search, which isn't counted. At the charge 0 the same atoms were 0.3 eV lower as another defect, in HSE06, which isn't counted."]}}, {"transition": "(0/-1)", "caution": "Some of these results are doubtful; see the notes after them.", "from_the_vacuum_eV": {"HSE06": -3.99, "screened hybrid": -4.0, "r²SCAN+rVV10": -3.98, "rev-vdW-DF2": -4.07, "r²SCAN+rVV10 with spin–orbit coupling": -3.98}, "above_the_valence_band_eV": {"HSE06": 0.78, "screened hybrid": 1.08, "r²SCAN+rVV10": 0.68, "rev-vdW-DF2": 0.47, "r²SCAN+rVV10 with spin–orbit coupling": 0.66}, "below_the_conduction_band_eV": {"HSE06": 0.82, "screened hybrid": 1.11, "r²SCAN+rVV10": 0.71, "rev-vdW-DF2": 0.55, "r²SCAN+rVV10 with spin–orbit coupling": 0.64}, "notes_on_the_results": {"caution": ["At the charge -1, r²SCAN+rVV10 has another shape or spin than HSE06, and rev-vdW-DF2 starts from that. At the charge 0 the same atoms were 0.3 eV lower as another defect, in HSE06, which isn't counted."]}}, {"transition": "(-1/-2)", "caution": "Some of these results are doubtful; see the notes after them.", "from_the_vacuum_eV": {"HSE06": -3.57, "screened hybrid": -3.69, "r²SCAN+rVV10": -3.7, "rev-vdW-DF2": -3.75, "r²SCAN+rVV10 with spin–orbit coupling": -3.69}, "above_the_valence_band_eV": {"HSE06": 1.2, "screened hybrid": 1.39, "r²SCAN+rVV10": 0.96, "rev-vdW-DF2": 0.78, "r²SCAN+rVV10 with spin–orbit coupling": 0.95}, "below_the_conduction_band_eV": {"HSE06": 0.4, "screened hybrid": 0.8, "r²SCAN+rVV10": 0.43, "rev-vdW-DF2": 0.23, "r²SCAN+rVV10 with spin–orbit coupling": 0.35}, "notes_on_the_results": {"caution": ["At the charge -1, r²SCAN+rVV10 has another shape or spin than HSE06, and rev-vdW-DF2 starts from that."]}}], "agreement_of_the_methods": "HSE06, r²SCAN+rVV10 and rev-vdW-DF2 agree on the sign of the formation energy from the elements, and span 0.19 eV, or 4% of the largest. HSE06, screened hybrid, r²SCAN+rVV10 and rev-vdW-DF2 agree on its charge at mid-gap, though a level lies close to there. From the vacuum, the 4 functionals' (+2/+1) levels span 0.06 eV, or 4% of HSE06's gap. From the vacuum, the 4 functionals' (+1/0) levels span 0.15 eV, or 9% of HSE06's gap. From the vacuum, the 4 functionals' (0/-1) levels span 0.09 eV, or 6% of HSE06's gap. From the vacuum, the 4 functionals' (-1/-2) levels span 0.18 eV, or 11% of HSE06's gap.", "states": [{"charge": 2, "method": "HSE06", "net_spin_μB": 1, "structure": "One B lies 2.08 Å inwards and 1.27 Å sideways from a site of Se, with 2 Se at 2.04 and 2.12 Å and 2 Sn at 2.29 and 2.41 Å. From it, that site's other neighbours are 1 Sn at 4.87 Å. Of the host's atoms, these have drawn together: Se–Sn from 3.37 to 2.74 Å, Se–Sn from 3.37 to 2.80 Å and Se–Sn from 3.37 to 2.95 Å. Of the host's atoms, these have drawn apart: Se–Sn from 2.82 to 3.34 Å and Se–Sn from 2.82 to 3.42 Å. The sheet bends by 0.2 Å across the cell.", "largest_moments_μB": ["Sn 0.33", "B 0.18", "Sn 0.18"], "Bader_charges_e": ["B -0.03"], "one_electron_levels_in_the_gap_eV": {"HSE06": ["0.87: down, empty, 58% on Sn, 23% on Se, 19% on B"], "r²SCAN+rVV10 with spin–orbit coupling": ["0.52: empty"]}, "charge_correction_eV": 1.68, "nearest_atoms": ["B 0.63 0.00 -0.99", "Se 1.56 -1.73 -1.55", "Sn 1.09 1.12 1.10", "Se 1.46 1.88 -1.49", "Sn -1.35 -0.02 -2.14", "Sn -3.02 2.11 1.44", "Sn 1.45 -2.46 1.09", "Sn -2.72 -2.55 1.29", "Sn 3.95 -0.23 -1.61", "Se 3.66 0.02 1.08", "Se -2.67 2.20 -1.24", "Se -2.91 -2.06 -1.36"], "next_states_found": [{"higher_by_eV": {"HSE06": 0.13}, "net_spin_μB": 1, "structure": "One B lies 1.90 Å inwards and 1.17 Å sideways from a site of Se, with 1 Se at 1.93 Å and 2 Sn at 2.31 and 2.40 Å. From it, that site's other neighbours are 1 Sn at 4.79 Å. Of the host's atoms, these have drawn together: Se–Sn from 3.37 to 2.72 Å, Se–Sn from 3.37 to 2.80 Å and Se–Sn from 3.37 to 2.94 Å. Of the host's atoms, these have drawn apart: Se–Sn from 2.82 to 3.50 Å."}]}, {"charge": 1, "method": "HSE06", "net_spin_μB": 0, "structure": "One B lies 1.83 Å inwards and 1.11 Å sideways from a site of Se, with 2 Se at 2.06 and 2.35 Å and 2 Sn at 2.31 and 2.33 Å. From it, that site's other neighbours are 1 Sn at 4.58 Å. Of the host's atoms, these have drawn together: Se–Sn from 3.37 to 2.84 Å and Se–Sn from 3.37 to 2.85 Å. Of the host's atoms, these have drawn apart: Se–Sn from 2.82 to 3.31 Å.", "Bader_charges_e": ["B -0.23"], "one_electron_levels_in_the_gap_eV": {"HSE06": ["0.09: filled, 54% on Sn, 24% on Se, 22% on B"], "r²SCAN+rVV10 with spin–orbit coupling": ["0.10 (×2): filled"]}, "charge_correction_eV": 0.39, "nearest_atoms": ["B 0.55 -0.07 -0.66", "Sn 1.13 1.07 1.29", "Se 1.53 -1.74 -1.37", "Sn -1.11 0.05 -2.27", "Se 1.48 2.00 -1.27", "Sn -2.88 2.17 1.40", "Sn 1.57 -2.44 1.25", "Sn -2.61 -2.44 1.29", "Sn 3.90 -0.24 -1.51", "Se 3.73 0.01 1.18", "Se -2.74 -2.01 -1.35", "Se -2.59 2.27 -1.26"], "next_states_found": [{"higher_by_eV": {"HSE06": 0.09}, "net_spin_μB": 0, "structure": "One Sn lies 0.99 Å beyond the sheet's outer plane of atoms, with 1 B at 2.34 Å, 1 Se at 2.75 Å and 1 Sn at 2.94 Å. One B lies 0.78 Å inwards and 0.87 Å sideways from a site of Se, with 1 Se at 1.98 Å and 3 Sn at 2.34 (×2) and 2.48 Å. A site of Sn is empty, and around it Se–Se is 3.70 Å, against 3.95 Å in the perfect sheet. Around a taken site of Se, Sn–Sn has closed from 4.20 to 3.43 Å. Those two sites are 2.82 Å apart. Of the host's atoms, these have drawn together: Se–Sn from 3.37 to 2.93 Å. Of the host's atoms, these have drawn apart: Se–Sn from 2.82 to 3.61 Å. The sheet bends by 0.2 Å across the cell."}, {"higher_by_eV": {"HSE06": 0.32}, "net_spin_μB": 0, "structure": "One B lies 1.04 Å inwards and 0.78 Å sideways from a site of Se, with 1 Se at 2.04 Å and 3 Sn at 2.33 (×2) and 2.42 Å. Around a taken site of Se, Sn–Sn has closed from 4.20 to 3.51 Å. Of the host's atoms, these have drawn together: Se–Sn from 3.37 to 2.90 Å. Of the host's atoms, these have drawn apart: Se–Sn from 2.82 to 3.64 Å. The sheet bends by 0.2 Å across the cell."}]}, {"charge": 0, "method": "HSE06", "net_spin_μB": 1, "structure": "One Sn lies 0.88 Å beyond the sheet's outer plane of atoms, with 1 B at 2.31 Å, 1 Se at 2.74 Å and 1 Sn at 2.97 Å. One B lies 0.88 Å inwards and 1.00 Å sideways from a site of Se, with 1 Se at 2.05 Å and 3 Sn at 2.31 and 2.41 (×2) Å. A site of Sn is empty, and around it Se–Se is 3.83 Å, against 3.95 Å in the perfect sheet. Around a taken site of Se, Sn–Sn has closed from 4.20 to 3.65 Å. Those two sites are 2.82 Å apart. The sheet bends by 0.3 Å across the cell.", "largest_moments_μB": ["Sn 0.29", "B 0.23", "Sn 0.07", "Se 0.07"], "Bader_charges_e": ["Sn +0.55", "B -0.45"], "one_electron_levels_in_the_gap_eV": {"HSE06": ["0.26: up, filled, 43% on Sn, 38% on Se, 19% on B", "1.12: down, empty, 51% on Sn, 30% on Se, 19% on B"], "r²SCAN+rVV10 with spin–orbit coupling": ["0.26: filled", "0.87: empty"]}, "nearest_atoms": ["Sn 0.62 -0.63 2.15", "B -0.42 0.04 0.19", "Se 0.65 1.32 -0.99", "Sn -2.51 1.03 0.85", "Sn -1.13 -1.00 -1.86", "Se 3.12 -0.77 1.05", "Sn 0.84 -3.33 0.94", "Sn -3.24 -3.19 1.24", "Se 2.98 3.83 1.44", "Se -1.23 3.83 1.03", "Se -3.23 1.72 -1.62", "Se 0.96 -2.92 -1.66", "Sn 2.88 3.32 -1.15", "Sn -1.08 3.44 -1.66", "Se -5.11 -0.61 1.03", "Sn 3.03 -1.02 -1.63", "Se -3.21 -2.92 -1.41"], "next_states_found": [{"higher_by_eV": {"HSE06": 0.01}, "net_spin_μB": 1, "structure": "One Sn lies 0.44 Å inwards and 1.26 Å sideways from a site of Sn, with 1 B at 2.44 Å and 2 Se at 2.69 and 2.77 Å. From it, that site's other neighbours are 1 Se at 4.23 Å. One B lies 1.28 Å inwards and 1.30 Å sideways from a site of Se, with 1 Se at 2.05 Å and 4 Sn at 2.39, 2.41, 2.44 and 2.48 Å. From it, that site's other neighbours are 1 Sn at 4.56 Å. Those two sites are 3.37 Å apart. Of the host's atoms, these have drawn together: Se–Sn from 3.37 to 2.81 Å (×2), Se–Sn from 3.37 to 2.85 Å (×2), Se–Sn from 3.37 to 2.87 Å, Se–Sn from 3.37 to 2.89 Å and Se–Sn from 3.37 to 2.90 Å. Of the host's atoms, these have drawn apart: Se–Sn from 2.82 to 3.28 Å, Se–Sn from 2.82 to 3.35 Å, Se–Sn from 2.82 to 3.37 Å, Se–Sn from 2.82 to 3.40 Å and Se–Sn from 2.82 to 3.44 Å. The sheet bends by 0.2 Å across the cell."}, {"higher_by_eV": {"HSE06": 0.08}, "net_spin_μB": 1, "structure": "One Sn lies 0.37 Å inwards and 1.11 Å sideways from a site of Sn, with 1 B at 2.43 Å and 2 Se at 2.70 and 2.74 Å. One Sn lies 0.41 Å inwards and 1.25 Å sideways from a site of Sn, with 1 B at 2.49 Å and 2 Se at 2.66 and 2.78 Å. From it, that site's other neighbours are 1 Se at 4.23 Å. One B lies 0.15 Å from the sheet's middle plane, with 1 Se at 2.02 Å and 4 Sn at 2.44 (×2) and 2.49 (×2) Å. A site of Se is empty, and around it Sn–Sn is 4.77 Å, against 4.20 Å in the perfect sheet. Of the host's atoms, these have drawn together: Se–Sn from 3.37 to 2.87 Å. Of the host's atoms, these have drawn apart: Se–Sn from 2.69 to 3.52 Å."}]}, {"charge": -1, "method": "HSE06", "net_spin_μB": 0, "structure": "One Sn lies 0.28 Å inwards and 1.09 Å sideways from a site of Sn, with 1 B at 2.36 Å and 2 Se at 2.76 Å. One Sn lies 0.37 Å inwards and 1.19 Å sideways from a site of Sn, with 1 B at 2.44 Å, 2 Se at 2.70 and 2.82 Å and 1 Sn at 3.30 Å. From it, that site's other neighbours are 1 Se at 4.19 Å. One B lies 0.27 Å from the sheet's middle plane, with 1 Se at 2.10 Å and 4 Sn at 2.36, 2.41 (×2) and 2.44 Å. A site of Se is empty, and around it Sn–Sn is 4.67 Å, against 4.20 Å in the perfect sheet. Of the host's atoms, these have drawn together: Se–Sn from 3.37 to 2.88 Å. Of the host's atoms, these have drawn apart: Se–Sn from 2.69 to 3.35 Å.", "Bader_charges_e": ["Sn +0.67", "Sn +0.70", "B -0.73"], "one_electron_levels_in_the_gap_eV": {"HSE06": ["0.30: filled, 49% on Sn, 32% on Se, 18% on B"], "r²SCAN+rVV10 with spin–orbit coupling": ["0.71 (×2): empty"]}, "charge_correction_eV": 0.48, "nearest_atoms": ["Sn 1.79 1.86 1.10", "Sn -1.02 -0.98 1.04", "B 1.16 -0.25 0.24", "Se 2.17 -1.19 -1.35", "Sn 2.08 -1.63 1.97", "Sn 0.09 0.56 -1.77", "Se -2.09 -1.30 -1.42", "Se 2.17 3.14 -1.32", "Se 4.38 0.89 1.08", "Se 0.13 -3.55 1.29", "Se -4.21 -3.68 1.29", "Sn -2.25 3.07 1.40", "Se 4.26 5.45 1.22", "Se 0.12 5.48 1.21", "Se -4.18 1.09 1.21", "Sn 4.35 0.58 -1.58", "Se -1.97 3.19 -1.24", "Sn 0.14 -3.84 -1.38", "Sn -4.09 -3.87 -1.35", "Sn 4.22 5.05 -1.43", "Sn 0.15 5.04 -1.45", "Sn 6.34 2.86 1.38", "Sn -6.17 -1.77 1.45"], "next_states_found": [{"higher_by_eV": {"HSE06": 0.11}, "net_spin_μB": 0, "structure": "One Sn lies 0.84 Å beyond the sheet's outer plane of atoms, with 1 B at 2.25 Å, 1 Se at 2.73 Å and 1 Sn at 3.03 Å. One B lies 0.83 Å inwards and 1.21 Å sideways from a site of Se, with 1 Se at 2.08 Å and 3 Sn at 2.25, 2.33 and 2.39 Å. A site of Sn is empty, and around it Se–Se is 3.87 Å, against 3.95 Å in the perfect sheet. Those two sites are 2.82 Å apart. Of the host's atoms, these have drawn together: Se–Sn from 3.37 to 2.91 Å and Se–Sn from 3.37 to 2.95 Å. Of the host's atoms, these have drawn apart: Se–Sn from 2.82 to 3.67 Å. The sheet bends by 0.2 Å across the cell."}, {"higher_by_eV": {"HSE06": 0.11}, "net_spin_μB": 0, "structure": "One B lies 0.39 Å inwards and 0.20 Å sideways from a site of Se, with 4 Sn at 2.27, 2.38 (×2) and 2.43 Å. Around a taken site of Se, Sn–Sn has closed from 4.20 to 3.63 Å. Of the host's atoms, these have drawn apart: Se–Sn from 2.82 to 3.91 Å."}]}, {"charge": -2, "method": "HSE06", "net_spin_μB": 1, "structure": "One B lies 0.30 Å inwards and 0.26 Å sideways from a site of Se, with 5 Sn at 2.30, 2.45 (×2) and 2.51 (×2) Å. Around a taken site of Se, Sn–Sn has closed from 4.20 to 3.48 Å. Of the host's atoms, these have drawn apart: Se–Sn from 2.82 to 3.65 Å and Se–Sn from 2.82 to 3.66 Å.", "largest_moments_μB": ["B 0.28", "Sn 0.26", "Se 0.07", "Se 0.07", "Sn 0.06", "Sn 0.06"], "Bader_charges_e": ["B -1.13"], "one_electron_levels_in_the_gap_eV": {"HSE06": ["0.26: up, filled, 43% on Sn, 37% on Se, 21% on B", "0.05: down, filled, 52% on Sn, 32% on Se, 16% on B", "1.21: down, empty, 47% on Sn, 28% on Se, 25% on B"], "r²SCAN+rVV10 with spin–orbit coupling": ["0.05: filled", "0.29: filled", "0.95: empty"]}, "charge_correction_eV": 1.75, "nearest_atoms": ["B 0.00 0.00 0.92", "Sn -1.74 1.65 1.43", "Sn 1.74 1.65 1.43", "Sn 0.00 -0.17 -1.38", "Sn 1.68 -1.84 1.27", "Sn -1.68 -1.84 1.26", "Se 2.16 -2.03 -1.39", "Se -2.16 -2.03 -1.40", "Se -2.06 2.42 -1.16", "Se 2.06 2.42 -1.17", "Se 0.00 -4.15 1.16"]}], "lowest_neutral_shapes_of_the_search": [{"method": "r²SCAN+rVV10, roughly, in the small cell", "above_the_lowest_eV": 0.0, "net_spin_μB": 1, "structure": "One Sn lies 0.88 Å beyond the sheet's outer plane of atoms, with 1 B at 2.31 Å, 1 Se at 2.73 Å and 1 Sn at 2.96 Å. One B lies 0.83 Å inwards and 0.92 Å sideways from a site of Se, with 1 Se at 2.06 Å and 3 Sn at 2.31, 2.39 and 2.42 Å. A site of Sn is empty, and around it Se–Se is 3.75 Å, against 3.90 Å in the perfect sheet. Around a taken site of Se, Sn–Sn has closed from 4.23 to 3.66 Å. Those two sites are 2.81 Å apart. The sheet bends by 0.2 Å across the cell."}, {"method": "r²SCAN+rVV10, roughly, in the small cell", "above_the_lowest_eV": 0.14, "net_spin_μB": 1, "structure": "One Sn lies 0.48 Å inwards and 1.19 Å sideways from a site of Sn, with 1 B at 2.43 Å and 2 Se at 2.66 and 2.95 Å. From it, that site's other neighbours are 1 Se at 4.06 Å. One B lies 1.12 Å inwards and 1.16 Å sideways from a site of Se, with 1 Se at 2.09 Å and 3 Sn at 2.35, 2.39 and 2.43 Å. From it, that site's other neighbours are 1 Sn at 4.38 Å. Those two sites are 3.35 Å apart. Of the host's atoms, these have drawn together: Se–Sn from 3.36 to 2.83 Å and Se–Sn from 3.36 to 2.86 Å."}, {"method": "r²SCAN+rVV10, roughly, in the small cell", "above_the_lowest_eV": 0.28, "net_spin_μB": 1, "structure": "One B lies 0.89 Å inwards and 0.72 Å sideways from a site of Se, with 1 Se at 2.13 Å and 3 Sn at 2.31, 2.35 and 2.42 Å. Around a taken site of Se, Sn–Sn has closed from 4.17 to 3.63 Å. Of the host's atoms, these have drawn together: Se–Sn from 3.36 to 2.92 Å. Of the host's atoms, these have drawn apart: Se–Sn from 2.81 to 3.50 Å. The sheet bends by 0.2 Å across the cell."}, {"method": "r²SCAN+rVV10, roughly, in the small cell", "above_the_lowest_eV": 0.4, "net_spin_μB": 1, "structure": "One B lies 0.39 Å inwards and 0.36 Å sideways from a site of Se, with 4 Sn at 2.34, 2.39, 2.42 and 2.55 Å. Around a taken site of Se, Sn–Sn has closed from 4.23 to 3.59 Å and Sn–Sn has closed from 4.17 to 3.64 Å."}], "the_same_neutral_atoms_as_another_defect": {"lower_by_eV": {"HSE06": 0.3, "r²SCAN+rVV10": 0.22}, "method": "HSE06", "net_spin_μB": 1, "structure": "One Sn lies 0.26 Å inwards from a site of Se, with 1 B at 2.24 Å and 4 Sn at 2.91 (×2) and 3.29 (×2) Å. One B lies 0.73 Å inwards and 1.00 Å sideways from a site of Sn, with 2 Se at 1.98 Å and 1 Sn at 2.24 Å. Around a taken site of Sn, Se–Se has closed from 4.20 to 3.43 Å. Those two sites are 2.70 Å apart. The sheet bends by 0.3 Å across the cell."}, "run_times": ["r²SCAN+rVV10 single point in our DFT code (48 atoms): 23 s on 4 vCPUs (AMD EPYC).", "r²SCAN+rVV10 rough relaxations of the search, up to eight in turn, in our DFT code, 23 runs (48 atoms): 119 to 2,228 s each on 4 vCPUs (AMD EPYC 9755, AMD EPYC 9845).", "relaxations with a learned potential, and not DFT (48 atoms): 9 s on one shared H100.", "r²SCAN+rVV10 single point in our DFT code, 7 runs (100 atoms): 43 to 257 s each on 16 vCPUs (AMD EPYC, AMD EPYC 9755).", "r²SCAN+rVV10 relaxation in our DFT code, 20 runs (100 atoms): 205 to 1,233 s each on 16 vCPUs (AMD EPYC 9755).", "HSE06 single point in our DFT code (100 atoms): 12 s on one H200.", "HSE06 relaxation in our DFT code, 23 runs (100 atoms): 14 to 53 s each on one H100.", "r²SCAN+rVV10 search for a lower electronic state in our DFT code, 9 runs (100 atoms): 329 to 668 s each on 16 vCPUs (AMD EPYC 9755).", "HSE06 search for a lower electronic state in our DFT code, 8 runs (100 atoms): 35 to 52 s each on one H100.", "screened hybrid single point in our DFT code (100 atoms): 36 s on one H200.", "screened hybrid single point with a search for a lower electronic state in our DFT code, 5 runs (100 atoms): 54 to 119 s each on one H100.", "rev-vdW-DF2 single point in our DFT code (100 atoms): 33 s on 16 vCPUs (AMD EPYC).", "rev-vdW-DF2 relaxation with a search for a lower electronic state in our DFT code, 5 runs (100 atoms): 206 to 594 s each on 16 vCPUs (AMD EPYC 9755).", "r²SCAN+rVV10 spin–orbit single point in our DFT code (100 atoms): 15 s on one H200.", "r²SCAN+rVV10 spin–orbit single point with a search for a lower electronic state in our DFT code, 5 runs (100 atoms): 14 to 44 s each on one H100."]}